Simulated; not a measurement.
{"formula": "Er5Tl3", "space_group": "I4/mcm", "property": "relaxed structure and formation energy", "method": {"name": "r²SCAN", "program": "our DFT code", "known_error": "On compounds of trivalent lanthanides with 4f in the core in our tests, it missed measured volumes by 1.5% and five formation enthalpies by 0.1 eV per atom on average. Its competing phases and elements may have used any of our builds. Put on one zero, their energies agreed within 0.13 meV per atom in nine of ten, but about one magnetic run in fifty ended in another state."}, "notes": ["A learned potential took the relaxation's first steps, and DFT finished it. No distortion of lower symmetry was looked for, except any that an order of spins or orbitals brings, so the crystal may be unstable against one.", "The values with spin–orbit coupling rest on a further run, with no atom moved. All the others leave it out. In our tests on six compounds, our DFT code and VASP differed by 0.01 eV per atom on average in the coupling's effect on the formation energy. The coupling's change in the states at the Fermi level is from a coarse mesh of k-points, which in our tests left it up to 0.06 per eV per atom off.", "The hull is built from a list of measured and predicted phases of these elements, in the same method. Most of those were relaxed by a learned potential and then loosely by DFT, which in a few left the potential's cell as it was.", "The states at the Fermi level are averaged over about 0.1 eV.", "A label such as Er1 counts that element's sites, in the structure's order.", "Er is calculated as trivalent, with its 4f electrons held in the core, so their moment and levels are left out. Its PAW file is pslibrary's, regenerated with an added f projector that was set by agreement with VASP.", "Its values with spin–orbit coupling are our DFT code's without it, plus the changes that VASP finds in r²SCAN, since our DFT code can't add it with our PAW files that hold 4f electrons in the core."], "values": {"formation_energy_eV_per_atom": -0.401, "energy_above_hull_meV_per_atom": 27, "band_gap_eV": 0.0, "states_at_fermi_level_per_eV_per_atom": 0.43, "unenhanced_sommerfeld_coefficient_mJ_per_K2_per_mol_of_atoms": 1.02, "density_g_per_cm3": 10.83, "volume_Å3_per_atom": 27.78, "magnetic_order_without_4f_moments": "none", "formation_energy_with_spin_orbit_eV_per_atom": -0.439, "band_gap_with_spin_orbit_eV": 0.0, "states_at_fermi_level_with_spin_orbit_per_eV_per_atom": 0.44, "dimensions_of_bonding": 3, "is_polar": false, "nearest_neighbours_Å": {"Tl–Tl": 3.04, "Er–Tl": 3.08}, "neighbours": {"Er1": "6 Tl (4 at 3.08 and 2 at 3.54 Å) and 8 Er at 3.67 Å", "Er2": "5 Tl (1 at 3.13, 2 at 3.18 and 2 at 3.29 Å) and 6 Er at 3.44 to 3.78 Å", "Tl1": "10 Er (8 at 3.29 and 2 at 3.54 Å)", "Tl2": "1 Tl at 3.04 Å and 8 Er (2 at 3.08, 2 at 3.13 and 4 at 3.18 Å)"}, "lowest_mixture_of_other_formulas": [{"formula": "Er3Tl2", "space_group": "I4/mcm", "share_of_atoms": 0.938, "formation_energy_eV_per_atom": -0.457, "structure_is_by_analogy": true}, {"formula": "Er", "share_of_atoms": 0.062}], "energy_above_that_mixture_meV_per_atom": 27}, "structure": {"cell": {"a": 7.928, "c": 14.146}, "sites": [["Er", "4c", 0, 0, 0], ["Er", "16l", 0.1604, 0.6604, 0.1512], ["Tl", "4a", 0, 0, 0.25], ["Tl", "8h", 0.3646, 0.8646, 0]], "relaxed_in": "r²SCAN", "before_relaxation": {"source": "a calculated one from the Materials Project", "space_group": "I4/mcm", "cell": {"a": 7.99, "c": 14.319}, "sites": [["Er", "4c", 0, 0, 0], ["Er", "16l", 0.1598, 0.6598, 0.1516], ["Tl", "4a", 0, 0, 0.25], ["Tl", "8h", 0.3638, 0.8638, 0]]}}, "notes_on_the_results": {"notes": ["The formation energy is relative to hcp Er (with weak ferromagnetic 5d moments in r²SCAN; another order or stacking of that metal may lie slightly lower) and hcp Tl.", "Another structure of this formula, one from the Materials Project in space group P6_3/mcm, lies 19 meV per atom below the crystal. That structure has a formation energy of −0.420 eV per atom and 27.8 Å³ per atom, and is listed with 16 atoms in its primitive cell. On its own mesh of k-points, that structure's gap is zero in r²SCAN. The Materials Project or the COD lists a sample in that space group.", "Formation energies here have false steps from one lanthanide to the next. The energy above the hull mostly cancels these steps. These calculations overstate the lanthanides' contraction.", "No lower state came from starting with parallel or opposed spins.", "Its lanthanide's own metal may have a lower magnetic order or stacking than we have counted, which could raise the energy above the hull slightly.", "In r²SCAN the crystal came out without moments, but a metal with much Er can have a lower state with weak 5d moments, as the element has. Its formation energy, and any height above the hull, would then be slightly too high."]}, "run_times": {"relaxation_and_ground_state": ["The learned potential PET-OMat, first guess at the structure, which DFT may not use (16 atoms): 9 s on 4 vCPUs (AMD EPYC).", "Our DFT code, r²SCAN single point, 8 runs (16 atoms): from 11 s (75 k-points, light settings) to 66 s (75 k-points, spin-polarised, light settings) on 4 vCPUs (AMD EPYC), summing to 4.1 min.", "Our DFT code, r²SCAN single point, 3 runs (16 atoms, 75 k-points, spin-polarised, light settings): 16 to 18 s each on 16 vCPUs (AMD EPYC), summing to 51 s.", "Our DFT code, r²SCAN relaxation (16 atoms, 5×5×5 k-mesh, 7 steps): 15 s on 16 vCPUs (AMD EPYC).", "Our DFT code, r²SCAN single point with band energies (16 atoms, 5×5×5 k-mesh, bands at 70 k-points): 17 s on 16 vCPUs (AMD EPYC)."]}}